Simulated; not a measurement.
{"formula": "Na2Ni(AsO4)(CO3)", "space_group": "P2_1/m", "property": "band gap", "method": {"name": "HSE06, without phonons or spin–orbit coupling", "program": "dft", "known_error": "In our tests on 44 magnetic insulators of 3d metals, HSE06 missed the measured gap, mostly an edge of absorption, by 0.7 eV on average, and was usually too wide."}, "notes": ["The least direct gap is taken within one spin.", "HSE06's band edges were sought on its k-mesh, at points where the ground state's bands lie at or near their edges, and where its own levels pointed to a narrower gap. So a place that symmetry doesn't fix is usually taken from those bands, and is only rough.", "HSE06 can hold up moments and open a false gap in a compound that is really a metal, as many with one d electron or a mixed valence are.", "Coordinates of k are in the reciprocal axes of the conventional cell.", "The remaining notes are on the crystal's structure and ground state.", "r²SCAN+U can choose the wrong magnetic order, or give one to a crystal that really has none."], "caution": "The crystal's structure or ground state is in some doubt; see the notes after the results.", "values": {"band_gap_eV": 1.37, "gap_type": "indirect", "valence_top_at": "zone-boundary point k = (0, 0.5, 0.5)", "conduction_bottom_at": "zone-boundary point k = (0.5, 0, 0)", "least_direct_gap_eV": 1.77, "least_direct_gap_at": "near k = (0.04, 0.38, 0.44)", "sizes_of_the_largest_moments_within_atomic_spheres_μB": {"Ni": 1.14, "O": 0.12}}, "structure": {"cell": {"a": 5.137, "b": 6.688, "c": 8.896, "beta": 91.3}, "sites": [["Na", "4f", 0.2317, 0.0082, 0.2611], ["Ni", "2e", 0.2177, 0.25, 0.8457], ["C", "2e", 0.2911, 0.25, 0.577], ["As", "2e", 0.706, 0.25, 0.077], ["O", "2e", 0.0695, 0.25, 0.647], ["O", "2e", 0.2984, 0.25, 0.4378], ["O", "2e", 0.3737, 0.25, 0.0441], ["O", "2e", 0.4879, 0.25, 0.6682], ["O", "2e", 0.8488, 0.25, 0.909], ["O", "4f", 0.2171, 0.5494, 0.8175]], "relaxed_in": "r²SCAN+U (U = 2.4 eV on Ni)", "starting_structure": "a calculated one from the Materials Project"}, "ground_state": {"method": "r²SCAN+U", "program": "dft", "energy_above_hull_meV_per_atom": 40, "band_gap_eV": 0.29, "magnetic_order": "ferromagnetic", "kind_of_order_is_decided_in_this_method": false}, "notes_on_the_results": {"notes": ["Both edges belong to the majority spin.", "The remaining notes are on the crystal's structure and ground state.", "The magnetic order is undecided, since the lowest states are too close to rank with confidence.", "The gap depends on the order: in r²SCAN+U and on the same k-points, another state, with opposed spins and no net moment, has a gap that is 0.31 eV wider."]}, "run_times": {"this_property": ["HSE06 single point with band energies, 2 runs (24 atoms, 24 k-points, spin-polarised): 97 s (bands at 6 k-points) and 2.4 min (bands at 20 k-points) on 16 vCPUs (Intel Xeon)."]}}